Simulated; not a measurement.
{"formula": "Ag2CuAsSe4", "space_group": "I-4", "property": "surface energy and work function", "of": {"face": "(1 0 1)", "terminations": ["half a plane of Ag, with Se at 0.82 Å and Cu at 1.30 Å beneath it as cut", "half a plane of Ag, with Se at 0.65 Å, Ag at 1.30 Å, Se at 2.16 Å and As at 2.61 Å beneath it as cut"]}, "method": {"name": "r²SCAN+rVV10 on a slab", "program": "dft"}, "notes": ["The cut leaves half of one plane on each side, and a face that ends in a whole plane can have very different values.", "The cut breaks 8.2 Ag–Se (2.61 to 2.66 Å) and 2.7 Cu–Se (2.37 Å) bonds per nm², for the two new faces together.", "The slab's two sides differ, so its energy and stress are their means, and any pair of numbers is in the order of the terminations.", "The slab is bare and stoichiometric. A learned potential (PET-OMat) chose its cut and starting positions, from which r²SCAN+rVV10 relaxed it, with its middle held.", "The remaining notes are on the crystal's structure and ground state.", "r²SCAN+rVV10 puts Cu's and Ag's filled d levels too high, so such a compound's gap is typically 0.6 to 1.1 eV too narrow, and can close."], "caution": "Some of these results are doubtful; see the notes after them.", "values": {"mean_surface_energy_J_per_m2": null, "work_function_eV": null}, "structure": {"cell": {"a": 5.946, "c": 10.825}, "sites": [["Ag", "2a", 0, 0, 0], ["Ag", "2c", 0, 0.5, 0.25], ["Cu", "2b", 0, 0, 0.5], ["As", "2d", 0, 0.5, 0.75], ["Se", "8g", 0.214, 0.2524, 0.622]], "relaxed_in": "r²SCAN+rVV10", "starting_structure": "a calculated one from the Alexandria database", "slab": {"atoms": 48, "thickness_A": 15.6, "surface_cell": {"a": 5.95, "b": 12.35, "gamma": 90.0}}}, "ground_state": {"method": "r²SCAN+rVV10", "program": "dft", "energy_above_hull_meV_per_atom": 35, "magnetic_order": "none"}, "notes_on_the_results": {"notes": ["More than 3.5 Å below the face, neighbouring atoms move 0.5 Å against each other as the slab relaxes, so it may no longer be a piece of this crystal. So its figures are unreliable, and none is given as a value."], "on_the_method": {"known_error": "None applies, since it gives no value."}}, "run_times": {"this_property": ["The learned potential PET-OMat, first guess at the structure, which DFT may not use (8 atoms): 9 s on 4 vCPUs (AMD EPYC).", "The learned potential PET-OMat, screening and relaxations of candidate slabs, 3 runs (at most 112 atoms): from 88 s (1 face) to 5.2 min (14 faces) on 16 vCPUs, summing to 8.3 min.", "r²SCAN+rVV10 relaxation in a fixed cell, 6 runs (cell with vacuum): from 1.7 min (24 atoms, 36 k-points, 9 steps) to 6.5 min (48 atoms, 18 k-points, 15 steps) on 16 vCPUs, summing to 20 min.", "r²SCAN+rVV10 single point, 12 runs: from 22 s (8 atoms, 1,024 k-points) to 3.3 min (24 atoms, 80 k-points, cell with vacuum) on 16 vCPUs, summing to 18 min.", "r²SCAN+rVV10 single point with band energies, 2 runs (48 atoms, cell with vacuum): 2.7 min (50 k-points, bands at 22 k-points) and 3.0 min (32 k-points, bands at 17 k-points) on 16 vCPUs (AMD EPYC).", "Together these used 14 vCPU-hours.", "These runs were for 6 cuts of its faces together."]}}